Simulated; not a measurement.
{"formula": "Sc4Ir5Zn", "space_group": "P4/mmm", "property": "relaxed structure and formation energy", "method": {"name": "r²SCAN", "program": "our DFT code", "known_error": "On alloys and other crystals with few anions or none in our tests, it missed measured formation enthalpies by 0.05 eV per atom and volumes by 1.5% on average. Its competing phases and elements may have used any of our builds. Put on one zero, their energies agreed within 0.13 meV per atom in nine of ten, but about one magnetic run in fifty ended in another state."}, "notes": ["A learned potential took the relaxation's first steps, and DFT finished it. No distortion of lower symmetry was looked for, except any that an order of spins or orbitals brings, so the crystal may be unstable against one.", "The values with spin–orbit coupling rest on a further run, with no atom moved. All the others leave it out. In our tests on six compounds, our DFT code and VASP differed by 0.01 eV per atom on average in the coupling's effect on the formation energy.", "The hull is built from a list of measured and predicted phases of these elements, in the same method. Most of those were relaxed by a learned potential and then loosely by DFT, which in a few left the potential's cell as it was.", "In our tests the cohesive energies of 22 transition metals missed by 0.4 eV per atom on average, and a compound carries its elements' errors in proportion.", "The states at the Fermi level are averaged over about 0.1 eV.", "A label such as Sc1 counts that element's sites, in the structure's order.", "The formation energy is relative to hcp Sc (ferromagnetic in r²SCAN, unlike the real metal; the moments lower that metal by about 40 meV per Sc atom), fcc Ir and hcp Zn.", "Our list of phases has no other structure of this formula, so none was compared."], "structure": {"cell": {"a": 3.187, "c": 15.672}, "sites": [["Sc", "2g", 0, 0, 0.1037], ["Sc", "2g", 0, 0, 0.3109], ["Ir", "1c", 0.5, 0.5, 0], ["Ir", "2h", 0.5, 0.5, 0.2054], ["Ir", "2h", 0.5, 0.5, 0.4099], ["Zn", "1b", 0, 0, 0.5]], "relaxed_in": "r²SCAN", "before_relaxation": {"source": "a calculated one from the Alexandria database", "space_group": "P4/mmm", "cell": {"a": 3.21, "c": 15.758}, "sites": [["Sc", "2g", 0, 0, 0.1037], ["Sc", "2g", 0, 0, 0.311], ["Ir", "1c", 0.5, 0.5, 0], ["Ir", "2h", 0.5, 0.5, 0.2051], ["Ir", "2h", 0.5, 0.5, 0.4088], ["Zn", "1b", 0, 0, 0.5]]}}, "values": {"formation_energy_eV_per_atom": -0.958, "energy_above_hull_meV_per_atom": 0, "cohesive_energy_eV_per_atom": 6.28, "band_gap_eV": 0.0, "states_at_fermi_level_per_eV_per_atom": 0.22, "unenhanced_sommerfeld_coefficient_mJ_per_K2_per_mol_of_atoms": 0.53, "density_g_per_cm3": 12.58, "volume_Å3_per_atom": 15.92, "magnetic_order": "none", "formation_energy_with_spin_orbit_eV_per_atom": -0.937, "band_gap_with_spin_orbit_eV": 0.0, "states_at_fermi_level_with_spin_orbit_per_eV_per_atom": 0.22, "dimensions_of_bonding": 3, "is_polar": false, "nearest_neighbours_Å": {"Ir–Zn": 2.66, "Sc–Ir": 2.74}, "neighbours": {"Sc1": "8 Ir (4 at 2.76 and 4 at 2.78 Å) and 6 Sc (4 at 3.19 and 2 at 3.25 Å)", "Sc2": "8 Ir (4 at 2.74 and 4 at 2.80 Å), 1 Zn at 2.96 Å and 5 Sc (4 at 3.19 and 1 at 3.25 Å)", "Ir1": "8 Sc at 2.78 Å and 6 Ir (4 at 3.19 and 2 at 3.22 Å)", "Ir2": "8 Sc (4 at 2.76 and 4 at 2.80 Å) and 6 Ir (4 at 3.19, 1 at 3.20 and 1 at 3.22 Å)", "Ir3": "4 Zn at 2.66 Å, 4 Sc at 2.74 Å and 6 Ir (1 at 2.83, 4 at 3.19 and 1 at 3.20 Å)", "Zn": "8 Ir at 2.66 Å and 2 Sc at 2.96 Å"}, "shortest_distances_of_other_pairs_Å": {"Zn–Zn": 3.19}, "lowest_mixture_of_other_formulas": [{"formula": "ScIr", "space_group": "Pm-3m", "share_of_atoms": 0.689, "formation_energy_eV_per_atom": -1.122, "structure_is_from": "the Materials Project"}, {"formula": "ScIr2", "space_group": "P6_3/mmc", "share_of_atoms": 0.167, "formation_energy_eV_per_atom": -0.848, "structure_is_from": "OQMD"}, {"formula": "Ir4Zn9", "space_group": "I4/mmm", "share_of_atoms": 0.144, "formation_energy_eV_per_atom": -0.305, "structure_is_from": "our own calculations"}], "energy_above_that_mixture_meV_per_atom": 0}, "notes_on_the_results": {"notes": ["The ScIr₂ in the mixture lies 37 meV per atom below a measured form, which is in space group Fd-3m (COD 2310175).", "No lower state came from starting with parallel spins."]}, "run_times": {"relaxation_and_ground_state": ["The learned potential PET-MAD, first guess at the structure, which DFT may not use (10 atoms): 10 s on 4 vCPUs (Intel Xeon).", "Our DFT code, r²SCAN single point, 5 runs (10 atoms): from 9 s (50 k-points, spin-polarised) to 16 s (256 k-points, spin-polarised, light settings) on 4 vCPUs (AMD EPYC), summing to 64 s.", "Our DFT code, r²SCAN relaxation (10 atoms, 256 k-points, 4 steps): 9 s on 16 vCPUs (AMD EPYC).", "Our DFT code, r²SCAN single point with band energies (10 atoms, 288 k-points, bands at 162 k-points): 11 s on 16 vCPUs (AMD EPYC).", "Our DFT code, r²SCAN single point with density of states (10 atoms, 162 k-points, 1,296-point k-mesh for the density of states): 18 s on 4 vCPUs (AMD EPYC).", "Our DFT code, r²SCAN+SOC single point with density of states (10 atoms, 162 k-points, 1,296-point k-mesh for the density of states): 28 s on 16 vCPUs (AMD EPYC).", "Together these used 19 vCPU-minutes."]}}